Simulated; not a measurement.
{"formula": "Cu2CoF9", "space_group": "C2/m", "property": "dielectric response", "method": {"name": "r²SCAN+U (U = 2.3 eV on Co) finite displacements for the vibrations and the Born charges, by forces and Berry phases, and HSE06 perturbation theory for the electronic permittivity, at 0 K, in its magnetic order", "program": "dft", "known_error": "In our tests of this method on magnetic insulators in which HSE06 gave a value, most of them with a U, the electronic permittivity was typically 5% from the measured one (12 crystals, whose mean errors reached 10%), and the static one typically 7% (15, many measured at room temperature, whose mean errors reached 21%)."}, "notes": ["Perturbation theory here doesn't take r²SCAN with spin, so the electronic permittivity is HSE06's, on the same structure.", "The indices and the reflectance, at normal incidence, hold well below the gap and above the vibrations, and the polarisability is by Clausius and Mossotti's relation. A single permittivity is a mean over directions, and the single index and the reflectance follow from the mean electronic permittivity. The principal indices are listed lowest first, and the birefringence is their spread.", "Tensors have x along a and y in the plane of a and b, and a Born tensor is that of the atom at its site's listed position, with a row for each direction of the field. An element's sites are numbered in the structure's order.", "The listed frequencies are harmonic, at Γ and transverse, with each degenerate set given once, and a negative one is imaginary. Stability away from Γ wasn't calculated.", "The remaining notes are on the crystal's structure and ground state.", "r²SCAN+U can choose the wrong magnetic order, or give one to a crystal that really has none.", "With a U, an order of the d orbitals can distort a crystal far more than it really does."], "caution": "Some of these results are doubtful; see the notes after them.", "values": {"static_permittivity": null, "electronic_permittivity": 3.74, "ionic_permittivity": null, "refractive_index": 1.93, "principal_refractive_indices": [1.93, 1.933, 1.937], "birefringence": 0.007, "reflectance_below_the_gap": 0.101, "electronic_polarisability_Å3_per_formula_unit": 18.0, "static_permittivity_tensor": null, "electronic_permittivity_tensor": [[3.75, 0, 0.01], [0, 3.73, 0], [0.01, 0, 3.73]], "born_charges_e": [{"site": "Cu", "mean": 3.5, "tensor": [[3.54, 0, 0.04], [0, 3.56, 0], [0.11, 0, 3.39]]}, {"site": "Co", "mean": 4.58, "tensor": [[4.37, 0, 0.31], [0, 4.41, 0], [0.22, 0, 4.95]]}, {"site": "F1", "mean": -1.14, "tensor": [[-2.07, 0, 1.16], [0, -0.38, 0], [0.89, 0, -0.98]]}, {"site": "F2", "mean": -1.09, "tensor": [[-0.77, 0.72, -0.59], [0.68, -1.56, 0.94], [-0.45, 0.74, -0.94]]}, {"site": "F3", "mean": -1.3, "tensor": [[-2.04, 0, 1.12], [0, -0.53, 0], [1.23, 0, -1.34]]}, {"site": "F4", "mean": -1.41, "tensor": [[-0.94, -0.72, -0.66], [-0.74, -1.74, -1.06], [-0.72, -1.16, -1.55]]}], "infrared_active_frequencies_cm-1": [34, 47, 59, 174, 177, 178, 228, 235, 237, 238, 241, 245, 303, 307, 325, 512, 523, 551, 562, 564, 613], "permittivity_that_each_adds": null, "other_optical_frequencies_cm-1": [-137, 69, 72, 105, 234, 253, 257, 308, 320, 326, 506, 629], "highest_polar_longitudinal_frequency_cm-1": 696}, "structure": {"cell": {"a": 9.177, "b": 5.326, "c": 6.467, "beta": 90.49}, "sites": [["Cu", "4i", 0.334, 0, 0.6647], ["Co", "2a", 0, 0, 0], ["F", "2d", 0, 0.5, 0.5], ["F", "4f", 0.25, 0.25, 0.5], ["F", "4i", 0.1714, 0, 0.8357], ["F", "8j", 0.08, 0.2518, 0.1676]], "relaxed_in": "r²SCAN+U (U = 2.3 eV on Co)", "starting_structure": "a calculated one, made by putting other elements into a structure from the Materials Project or the Crystallography Open Database and relaxing it with the learned potential PET-OMat"}, "ground_state": {"method": "r²SCAN+U", "program": "dft", "energy_above_hull_meV_per_atom": 36, "magnetic_order": "antiferromagnetic"}, "notes_on_the_results": {"notes": ["The static permittivity is too unsure to count as a result. A vibration at Γ is imaginary, at 137i cm⁻¹, so in r²SCAN+U the crystal would distort, unless zero-point motion or heat holds it. The ions' response holds only at a minimum. Moving the atoms along the vibration at 137i cm⁻¹ would lower the space group to P-1. As calculated, the static permittivity would be 7.36 along b, and from 6.98 to 8.09 in the plane of a and c, with a mean of 7.48.", "The lowest optical vibration's kinetic energy is 100% F, and the highest one's 93% F.", "By site, the lowest vibration's kinetic energy is 95% F4.", "Where the gap without exact exchange is narrow or closed, as it is here, HSE06's electronic permittivity can be far off.", "The structure's symmetry forbids piezoelectricity.", "For comparison, the crystal was relaxed again and calculated wholly in PBEsol, with a U of 3.32 eV on Co and 7 eV on Cu. Its volume there is 1.2% larger. Its gap on the k-mesh is then 0.62 eV. That gives a mean electronic permittivity of 8.13 and no firm static one, with the lowest vibration at 218i cm⁻¹. That relaxation, and any run in PBEsol with phonons or Berry phases, count in this record's times, but not in its values.", "The remaining notes are on the crystal's structure and ground state.", "The crystal's structure is within 0.1 Å of space group P-3m1.", "The crystal's relaxation began in space group P-3m1 with 12 atoms in the primitive cell, and didn't keep that symmetry.", "The crystal has moments on Cu, which has no U, and in our tests on such compounds the gap in r²SCAN+U was typically a third of HSE06's."]}, "run_times": {"this_property": ["r²SCAN+U finite-difference Γ-point phonons with their ground state (24 atoms, 72 k-points, spin-polarised): 17 min on 16 vCPUs (Intel Xeon).", "r²SCAN+U single point with Berry-phase polarisation, 22 runs (24 atoms, 147 k-points, spin-polarised): 23 s to 4.2 min each on 16 vCPUs, summing to 30 min.", "HSE06 single point (24 atoms, 32 k-points, spin-polarised): 6.3 min on 16 vCPUs (AMD EPYC).", "HSE06 DFPT permittivity and Born charges with their ground state (24 atoms, 32 k-points, further k-points of its own for the field's response, spin-polarised): 20 min on 32 vCPUs (Intel Xeon).", "PBEsol+U single point, 4 runs (24 atoms, spin-polarised): from 11 s (16 k-points, light settings) to 15 s (32 k-points) on 4 vCPUs (AMD EPYC), summing to 51 s.", "PBEsol+U single point (24 atoms, 128 k-points, spin-polarised): 24 s on 16 vCPUs (AMD EPYC).", "PBEsol+U search for the lowest filling of the orbitals, 2 runs (24 atoms, 9 k-points, spin-polarised, light settings): 7 to 57 s each on 4 vCPUs (AMD EPYC).", "PBEsol+U relaxation, 2 runs (24 atoms, spin-polarised): 21 s (120 k-points, 2 steps) and 32 s (64 k-points, 7 steps) on 16 vCPUs (AMD EPYC).", "PBEsol+U single point with band energies, 2 runs (24 atoms, 120 k-points, spin-polarised): 19 s (bands at 12 k-points) and 44 s (bands at 127 k-points) on 16 vCPUs (AMD EPYC).", "PBEsol+U DFPT Γ-point phonons, permittivity and Born charges with their ground state (24 atoms, 120 k-points, 864-point k-mesh for the field's response in a reduced basis, spin-polarised): 33 min on 32 vCPUs (AMD EPYC).", "Together these used 44 vCPU-hours."]}}